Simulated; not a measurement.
{"material": "Ir(001) on ZrO₂(−111) (baddeleyite structure)", "family": "metal films on oxides and halides", "design": {"metal": "Ir(001)", "substrate": "ZrO2(-111)"}, "interface": "Ir(001) on ZrO₂(−111) (baddeleyite structure)", "metal_structure": "fcc", "model": "A clean film on a clean face, at 0 K. It is strained to a common cell with at least six of its atoms to a layer, and never to a smaller one or a multiple of that, even where the two lattices match, so it usually meets the face at many different sites. The work of adhesion is the work to part them, or twice the metal's surface energy if that is less. The contact angle follows from it by the Young–Dupré equation.", "method": "r²SCAN+rVV10 with PAW at 450 eV, in the DFT code. The learned potential PET-MAD searched for the face's reconstruction and the film's placing, and DFT relaxed the lowest that it found, with the ceramic's lower half held and the film's outer layers rigid. There is no dipole correction. Each material's crystal and surface energy, and an insulator's band edges, were calculated once beforehand, and aren't among this design's timed runs.", "check_against_measurements": {"summary": "The work of adhesion was compared with published wetting, mostly read at second hand (Harding 1970, Ogino 1973, Li 1992, Gladkikh 2015, and others). Nearly all is of liquid drops, whose works were divided by 0.78, the median ratio of the liquids' measured tensions to the calculated surface energies. On 46 pairs, changes were 0.73 J/m² off, against 0.84 for predicting none, but changes of substrate alone were no better than predicting none, and Fe, Co and Ni on silica came out about 1 J/m² too low. So the least change is supported only for a change of metal. A single contact angle, fitted to all pairs, does better, at 0.60. Pairs that reacted in the laboratory were left out, though some are allowed here, such as Ti on MgO. The angle was not scored, and the height and the barrier are unchecked. Three pairs that were found later, on Y₂O₃ and BaTiO₃, were missed by 0.4 to 0.6 J/m², and leave those figures nearly as they are. Only 16 of the listed crystals were compared, so the rest are unchecked, as are films of Sb, Bi and compounds.", "properties": {"work of adhesion": {"bar": "missed, with an error in a change of 0.73 J/m² where at most 0.45 was allowed, and 73% of signs right where 80% were needed", "least_change_taken_as_resolved": "0.8 J/m²"}}, "failed": {"a work of adhesion's change between two substrates": "an error in a change of 0.68 J/m², against a bar of 0.45 and 0.60 for predicting no change"}}, "work_of_adhesion_J_per_m2": 1.67, "work_to_part_J_per_m2": 1.67, "work_to_part_before_sides_relax_J_per_m2": 2.45, "work_to_part_by_PET_MAD_J_per_m2": 0.93, "contact_angle_degrees": 122, "metal_surface_energy_J_per_m2": 3.55, "ceramic_surface_energy_mean_of_both_faces_J_per_m2": 1.38, "first_layer_above_highest_ceramic_atom_angstrom": 1.53, "first_layer_to_nearest_ceramic_atom": {"Ir–O": {"least_angstrom": 2.07, "mean_angstrom": 2.58}, "Ir–Zr": {"least_angstrom": 2.76, "mean_angstrom": 3.16}}, "area_angstrom2": 88.7, "film_principal_strains": [0.062, -0.0532], "angle_as_laid_between_film_shortest_in_plane_bond_and_face_shortest_repeat_degrees": 12.1, "k_mesh": [4, 2, 1], "electron_barrier_with_HSE06_edges_eV": 2.2, "ceramic_HSE06_gap_on_its_mesh_eV": 5.23, "barrier_range_over_the_middle_atoms_eV": 0.73, "barrier_definition": "The bulk's HSE06 conduction edge, lined up on the electrostatic potential at the slab's middle atoms, less the slab's r²SCAN+rVV10 Fermi level. The range is the span of those atoms' line-ups. That span is between single sites of a thin, relaxed slab, and isn't the mean's error. In 101 test designs the innermost atoms alone moved the mean by at most about 0.25 eV.", "bulk_HSE06_and_r2SCAN_edges_seconds_on_16_CPUs": 103, "structure_relaxed_by_PET_MAD": {"cell_angstrom": [[-3.5, 6.566, 0.0], [-10.009, -6.566, 0.0], [0.0, 0.0, 27.199]], "elements": ["O", "O", "O", "O", "O", "O", "Zr", "Zr", "O", "O", "Zr", "Zr", "Zr", "Zr", "O", "O", "Zr", "Zr", "O", "O", "O", "O", "O", "O", "O", "O", "O", "O", "O", "O", "Zr", "Zr", "O", "O", "Zr", "Zr", "Zr", "Zr", "O", "O", "Zr", "Zr", "O", "O", "O", "O", "O", "O", "O", "O", "O", "O", "O", "O", "Zr", "Zr", "O", "O", "Zr", "Zr", "Zr", "Zr", "O", "O", "Zr", "Zr", "O", "O", "O", "O", "O", "O", "Ir", "Ir", "Ir", "Ir", "Ir", "Ir", "Ir", "Ir", "Ir", "Ir", "Ir", "Ir", "Ir", "Ir", "Ir", "Ir", "Ir", "Ir", "Ir", "Ir", "Ir", "Ir", "Ir", "Ir", "Ir", "Ir", "Ir", "Ir", "Ir", "Ir", "Ir", "Ir", "Ir", "Ir", "Ir", "Ir", "Ir", "Ir", "Ir", "Ir", "Ir", "Ir", "Ir", "Ir", "Ir", "Ir", "Ir", "Ir"], "positions_angstrom": [[-5.027, 1.572, 5.5], [-8.282, -4.994, 5.5], [-2.052, 2.448, 5.938], [-8.807, 2.448, 5.938], [-3.531, 5.801, 6.017], [-6.785, -0.765, 6.017], [-10.053, -5.068, 6.373], [-6.798, 1.498, 6.373], [-9.896, -2.932, 6.358], [-6.641, 3.634, 6.358], [-11.909, -2.158, 6.643], [-5.154, -2.158, 6.643], [-8.573, -1.451, 6.913], [-5.319, 5.115, 6.913], [-10.539, -0.566, 6.698], [-3.784, -0.566, 6.698], [-3.656, 1.501, 6.938], [-10.41, 1.501, 6.938], [-3.859, 3.671, 7.44], [-7.114, -2.895, 7.44], [-1.655, 0.525, 7.634], [-8.41, 0.525, 7.634], [-5.624, 1.45, 7.989], [-8.879, -5.116, 7.989], [-11.662, -2.476, 8.623], [-4.908, -2.476, 8.623], [-8.859, -1.76, 9.0], [-5.605, 4.805, 9.0], [-3.384, 1.708, 9.226], [-10.139, 1.708, 9.226], [-3.63, 3.917, 9.546], [-6.884, -2.649, 9.546], [-3.412, 5.962, 9.634], [-6.666, -0.604, 9.634], [-1.88, 0.29, 9.808], [-8.634, 0.29, 9.808], [-5.365, 0.954, 9.969], [-8.62, -5.611, 9.969], [-10.597, -4.724, 10.148], [-7.314, 1.853, 10.139], [-10.377, -2.692, 10.24], [-7.124, 3.879, 10.261], [-10.599, -0.469, 10.542], [-3.856, -0.469, 10.574], [-5.138, 2.999, 10.845], [-8.394, -3.578, 10.771], [-2.325, 3.773, 11.142], [-5.554, -2.82, 11.151], [-8.427, -0.087, 11.842], [-1.667, -0.258, 11.849], [-5.61, 0.676, 12.186], [-12.324, 0.731, 12.127], [-10.089, -2.408, 12.355], [-6.893, 4.114, 12.435], [-10.414, -0.22, 12.662], [-3.63, -0.218, 12.7], [-3.452, 1.806, 12.857], [-10.214, 1.817, 12.972], [-5.424, 2.672, 13.019], [-8.676, -3.854, 12.97], [-2.043, 3.339, 13.148], [-5.385, -3.183, 13.186], [-4.115, 4.193, 13.604], [-7.336, -2.285, 13.158], [-7.132, -0.26, 13.402], [-0.309, -0.215, 13.424], [-10.613, -4.668, 13.417], [-7.344, 1.908, 13.711], [-11.962, -1.197, 13.574], [-5.177, -1.155, 13.876], [-9.167, -0.388, 14.406], [-2.354, -0.356, 14.415], [-10.503, -0.097, 16.02], [-12.243, 3.124, 16.017], [-12.999, 0.448, 16.044], [-13.91, -2.721, 15.684], [-14.795, 3.725, 16.061], [-15.565, 1.013, 16.002], [-16.295, -1.711, 15.987], [-17.088, -4.264, 15.754], [-18.171, 1.399, 15.992], [-18.881, -1.252, 15.946], [-9.699, 2.616, 16.053], [-11.419, 5.898, 16.024], [-8.792, 1.0, 17.901], [-10.529, 4.3, 17.86], [-11.336, 1.538, 17.911], [-12.109, -1.167, 17.875], [-13.101, 4.782, 17.91], [-13.924, 2.046, 17.86], [-14.66, -0.692, 17.872], [-15.484, -3.407, 17.823], [-16.457, 2.64, 17.844], [-17.228, -0.124, 17.906], [-17.989, -2.853, 17.812], [-19.791, 0.401, 17.828], [-10.469, -0.118, 19.781], [-12.218, 3.165, 19.781], [-13.012, 0.429, 19.781], [-13.805, -2.307, 19.781], [-14.762, 3.712, 19.781], [-15.555, 0.976, 19.781], [-16.348, -1.76, 19.781], [-17.141, -4.495, 19.781], [-18.098, 1.523, 19.781], [-18.891, -1.212, 19.781], [-9.675, 2.618, 19.781], [-11.425, 5.9, 19.781], [-8.8, 0.976, 21.699], [-10.55, 4.259, 21.699], [-11.344, 1.523, 21.699], [-12.137, -1.213, 21.699], [-13.094, 4.806, 21.699], [-13.887, 2.07, 21.699], [-14.68, -0.665, 21.699], [-15.473, -3.401, 21.699], [-16.43, 2.617, 21.699], [-17.223, -0.118, 21.699], [-18.016, -2.854, 21.699], [-19.766, 0.429, 21.699]]}, "structure_relaxed_by_DFT": {"cell_angstrom": [[-3.5, 6.566, 0.0], [-10.009, -6.566, 0.0], [0.0, 0.0, 27.199]], "elements": ["O", "O", "O", "O", "O", "O", "Zr", "Zr", "O", "O", "Zr", "Zr", "Zr", "Zr", "O", "O", "Zr", "Zr", "O", "O", "O", "O", "O", "O", "O", "O", "O", "O", "O", "O", "Zr", "Zr", "O", "O", "Zr", "Zr", "Zr", "Zr", "O", "O", "Zr", "Zr", "O", "O", "O", "O", "O", "O", "O", "O", "O", "O", "O", "O", "Zr", "Zr", "O", "O", "Zr", "Zr", "Zr", "Zr", "O", "O", "Zr", "Zr", "O", "O", "O", "O", "O", "O", "Ir", "Ir", "Ir", "Ir", "Ir", "Ir", "Ir", "Ir", "Ir", "Ir", "Ir", "Ir", "Ir", "Ir", "Ir", "Ir", "Ir", "Ir", "Ir", "Ir", "Ir", "Ir", "Ir", "Ir", "Ir", "Ir", "Ir", "Ir", "Ir", "Ir", "Ir", "Ir", "Ir", "Ir", "Ir", "Ir", "Ir", "Ir", "Ir", "Ir", "Ir", "Ir", "Ir", "Ir", "Ir", "Ir", "Ir", "Ir"], "positions_angstrom": [[-5.027, 1.572, 5.5], [-8.282, -4.994, 5.5], [-2.052, 2.448, 5.938], [-8.807, 2.448, 5.938], [-3.531, 5.801, 6.017], [-6.785, -0.765, 6.017], [-10.053, -5.068, 6.373], [-6.798, 1.498, 6.373], [-9.896, -2.932, 6.358], [-6.641, 3.634, 6.358], [-11.909, -2.158, 6.643], [-5.154, -2.158, 6.643], [-8.573, -1.451, 6.913], [-5.319, 5.115, 6.913], [-10.539, -0.566, 6.698], [-3.784, -0.566, 6.698], [-3.656, 1.501, 6.938], [-10.41, 1.501, 6.938], [-3.859, 3.671, 7.44], [-7.114, -2.895, 7.44], [-1.655, 0.525, 7.634], [-8.41, 0.525, 7.634], [-5.624, 1.45, 7.989], [-8.879, -5.116, 7.989], [-11.662, -2.476, 8.623], [-4.908, -2.476, 8.623], [-8.859, -1.76, 9.0], [-5.605, 4.805, 9.0], [-3.384, 1.708, 9.226], [-10.139, 1.708, 9.226], [-3.63, 3.917, 9.546], [-6.884, -2.649, 9.546], [-3.412, 5.962, 9.634], [-6.666, -0.604, 9.634], [-1.88, 0.29, 9.808], [-8.634, 0.29, 9.808], [-5.365, 0.954, 9.969], [-8.62, -5.611, 9.969], [-10.606, -4.727, 10.134], [-7.316, 1.856, 10.129], [-10.375, -2.696, 10.242], [-7.122, 3.88, 10.259], [-10.605, -0.479, 10.524], [-3.866, -0.468, 10.573], [-5.138, 3.003, 10.838], [-8.399, -3.578, 10.749], [-2.332, 3.765, 11.132], [-5.552, -2.819, 11.135], [-8.435, -0.083, 11.812], [-1.668, -0.307, 11.826], [-5.619, 0.688, 12.18], [-12.312, 0.736, 12.112], [-10.082, -2.412, 12.343], [-6.893, 4.096, 12.427], [-10.424, -0.23, 12.652], [-3.627, -0.22, 12.706], [-3.446, 1.803, 12.805], [-10.206, 1.813, 12.938], [-5.42, 2.684, 13.016], [-8.679, -3.86, 12.984], [-2.032, 3.314, 13.133], [-5.391, -3.2, 13.161], [-4.11, 4.148, 13.7], [-7.341, -2.282, 13.1], [-7.139, -0.272, 13.344], [-0.307, -0.226, 13.391], [-10.63, -4.697, 13.32], [-7.327, 1.911, 13.725], [-11.981, -1.222, 13.511], [-5.193, -1.171, 13.819], [-9.158, -0.387, 14.354], [-2.344, -0.373, 14.392], [-10.507, -0.106, 15.95], [-12.222, 3.099, 15.955], [-12.99, 0.462, 15.98], [-13.811, -2.407, 15.818], [-14.742, 3.669, 15.98], [-15.521, 1.053, 15.91], [-16.365, -1.838, 15.914], [-17.142, -4.456, 15.805], [-18.104, 1.54, 15.95], [-18.868, -1.184, 15.894], [-9.701, 2.682, 15.978], [-11.401, 5.891, 15.97], [-8.775, 1.036, 17.796], [-10.537, 4.306, 17.8], [-11.323, 1.514, 17.822], [-12.134, -1.224, 17.748], [-13.108, 4.769, 17.799], [-13.914, 2.037, 17.804], [-14.672, -0.686, 17.75], [-15.466, -3.379, 17.788], [-16.458, 2.6, 17.769], [-17.225, -0.134, 17.781], [-17.999, -2.845, 17.742], [-19.771, 0.429, 17.744], [-10.464, -0.117, 19.707], [-12.214, 3.166, 19.707], [-13.007, 0.43, 19.707], [-13.8, -2.305, 19.707], [-14.757, 3.713, 19.707], [-15.55, 0.977, 19.707], [-16.343, -1.758, 19.707], [-17.137, -4.494, 19.707], [-18.093, 1.525, 19.707], [-18.887, -1.211, 19.707], [-9.671, 2.619, 19.707], [-11.42, 5.902, 19.707], [-8.796, 0.977, 21.624], [-10.546, 4.26, 21.624], [-11.339, 1.524, 21.624], [-12.132, -1.211, 21.624], [-13.089, 4.807, 21.624], [-13.882, 2.072, 21.624], [-14.675, -0.664, 21.624], [-15.468, -3.4, 21.624], [-16.425, 2.619, 21.624], [-17.218, -0.117, 21.624], [-18.012, -2.853, 21.624], [-19.762, 0.43, 21.624]]}, "run_times": ["search of a film's placings with PET-MAD (120 atoms): 145 s on 16 vCPUs (AMD EPYC).", "r²SCAN+rVV10 relaxation of a slab, 5 runs (48 to 120 atoms): 35 to 556 s each on 16 vCPUs (AMD EPYC).", "r²SCAN+rVV10 levels of a slab (120 atoms): 83 s on 16 vCPUs (AMD EPYC)."]}